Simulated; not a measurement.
{"molecule": "TaO", "what": "How tantalum monoxide ionises, takes up an electron and breaks into ions, in the gas", "formula": "OTa", "about": "Each species is calculated as one molecule in vacuum, in its lowest form found. Molecules are chosen to fill series, and some have never been made.", "series": ["The ions of MO, in the gas", "The ions of TaX (X doubly bound), in the gas", "The ions of Ta(O)Hₙ, in the gas", "The ions of Ta(O)Meₙ, in the gas", "The ions of TaOFₙ, in the gas", "The ions of TaOClₙ, in the gas", "The ions of TaOBrₙ, in the gas", "The ions of TaOIₙ, in the gas", "The ions of TaO(NH2)ₙ, in the gas", "The ions of TaO(OH)ₙ, in the gas", "The ions of TaO(OMe)ₙ, in the gas", "Ions by the loss of O from MO, in the gas", "Ions by the loss of X from TaX (X doubly bound), in the gas", "Ions by the loss of O from Ta(O)Hₙ, in the gas", "Ions by the loss of O from Ta(O)Meₙ, in the gas", "Ions by the loss of O from TaOFₙ, in the gas", "Ions by the loss of O from TaOClₙ, in the gas", "Ions by the loss of O from TaOBrₙ, in the gas", "Ions by the loss of O from TaOIₙ, in the gas", "Ions by the loss of O from TaO(NH2)ₙ, in the gas", "Ions by the loss of O from TaO(OH)ₙ, in the gas", "Ions by the loss of O from TaO(OMe)ₙ, in the gas"], "method": {"program": "PySCF 2.15.1, with density fitting. Our own code converges most of its orbitals, by direct minimisation, moves the atoms, and does some of its sums in a faster order.", "structures": "Relaxed in ωB97X-D3(BJ) and def2-TZVP (def2-SVP on C and H past 12 atoms), with core potentials beyond Kr, and with diffuse s and p functions for an anion. Differences of its forces gave the harmonic vibrations. Hirshfeld's charges and spins rest on spherical, spin-restricted Hartree–Fock atoms in their ground configurations, with fractional fillings.", "search": "A neutral's shapes, conformers and spins were searched with the learned potential OrbMol-v2, and then with DFT. Each ion was relaxed in its likely spins, first in def2-SVP, from the neutral's structure, from forms that the potential proposed and, with up to 8 atoms, from stretched and bent ones. It's the lowest form that any start reached, even if its bonds changed. Other isomers weren't searched for, and may lie lower.", "energies": "Differences of single points on those structures, with all electrons and scalar relativity (X2C), in x2c-TZVPPall with diffuse s, p and d functions (on H, x2c-TZVPall with a diffuse s). Each electronic state is the lowest found in ωB97X-D3(BJ), and the other methods start from it. Open shells are unrestricted, and so is a singlet where that was found to lower it. The main method is ωB97M-V, whose VV10 term is added after convergence, and B2GP-PLYP is a double hybrid. Each species has the spin that is lowest in ωB97M-V, unless all three other functionals put another lower. PBE0, and r²SCAN more so, tend to spread a hole or an extra electron too widely, which makes such ions too stable. An anion counts only if it holds its electron, in ωB97M-V and at its own structure, since the energy of one that doesn't depends on the basis.", "CCSD(T)": "On BHandHLYP's determinant of the same state, in x2c-QZVPPall with diffuse s to f functions (on H, x2c-TZVPPall with diffuse s and p). The empty orbitals are cut to the natural ones with fillings over about 10⁻⁴, and MP2 adds the rest. The valence is correlated, with the outer core of groups 1 to 12 and the filled d shell of groups 13 and 14. It isn't extrapolated to a complete basis.", "shared_terms": "Every method's value includes the same spin–orbit shift, from two-component X2C with Boettger's screening, in a split-valence basis, with 30% exact and 70% non-collinear Slater exchange, whose spin part is scaled where a transition metal's spin would otherwise change. In tests that scaling itself lowered a state by up to 0.14 eV (2% of an ionisation energy), and which states had it isn't recorded. The shift can also miss much of a degenerate level's lowering, which matters most in small radicals of heavy metals. Adiabatic values and thresholds are for 0 K, with the same unscaled zero-point energies. Vertical ones have none. An affinity is positive where the anion lies below the neutral."}, "checks_against_measurements": ["On 24 measured vertical ionisation energies of transition metals' compounds (d⁰ and d¹⁰ halides and oxides, metallocenes and two carbonyls), ωB97M-V is off by a mean of 0.22 eV (2.3%), which passes the limit of 5% that was set beforehand, as do its trends. It had no case like this one, so this counts as unchecked.", "On 23 measured adiabatic ionisation energies of transition metals' compounds (small oxides, carbonyls, Cp compounds and three monofluorides), ωB97M-V is off by a mean of 0.22 eV (2.9%), which passes the limit of 5% that was set beforehand, as do its trends. It had no case like this one, so this counts as unchecked.", "On 36 measured adiabatic electron affinities of transition metals' compounds (mostly oxides and carbonyls, with only two halides), ωB97M-V is off by a mean of 0.20 eV (9.8%), which passes the limit of 12% that was set beforehand, as do its trends. Its mean signed error is -5.6%, and its largest is 0.82 eV. Its differences between related molecules are 32% off, and 71 of the 72 that are clearly not zero have the right sign. The other methods' mean errors are PBE0-D3(BJ) 9.5% on 36, r²SCAN-D4 10.7% on 36, B2GP-PLYP-D3(BJ) 18.5% on 36, CCSD(T) 4.9% on 30.", "On 14 measured vertical detachment energies (two thirds of them of metal halides' closed-shell anions), ωB97M-V is off by a mean of 0.13 eV (2.7%), but that is too few to judge. It gave no value for 1 more. Its mean signed error is -2.0%, and its largest is 0.22 eV. Its differences between related molecules are 17% off, and 5 of the 5 that are clearly not zero have the right sign. The other methods' mean errors are PBE0-D3(BJ) 11.1% on 14, r²SCAN-D4 15.0% on 14, B2GP-PLYP-D3(BJ) 5.4% on 14, CCSD(T) 1.2% on 14.", "On 16 measured thresholds of dissociative ionisation (of halomethanes, three hydrides and three carbonyls), ωB97M-V is off by a mean of 0.25 eV (2.1%), which passes the limit of 3% that was set beforehand, as do its trends. It had no case like this one, so this counts as unchecked.", "Vertical affinities and the other thresholds have no check of their own."], "check_of_the_search": "120 of these molecules, of up to 25 atoms, were drawn at random and calculated again from other starts, with twice the search. Of 63 main-group ones, 59 kept their ionisation energies and adiabatic affinity within 0.05 eV (about 0.5% of an ionisation energy), and in 1 a value changed by over 0.2 eV or only one search found the ion. Of 57 with a transition metal, 54 kept their ionisation energies and adiabatic affinity within 0.05 eV (about 0.5% of an ionisation energy), and in none a value changed by over 0.2 eV or only one search found the ion.", "check_in_a_second_code": "Psi4 1.11 repeated ωB97M-V's single points for 56 small molecules drawn at random, from its own first guess and with no search for the electronic state. Of 99 adiabatic ionisation energies and affinities, 88 agree within 0.02 eV (about 0.2% of an ionisation energy, or 1% of an affinity), and 9 differ by over 0.1 eV. In 8 of those Psi4's total energies are the higher, as they would be if it stopped in a higher state. The median difference is 0.3 meV. ", "doubts": ["One determinant may give only part of the spin–orbit lowering of the free Ta, so thresholds that produce it may be too high.", "One determinant may give only part of the spin–orbit lowering of the free Ta⁺, so thresholds that produce it may be too high.", "One determinant may give only part of the spin–orbit lowering of the free Ta⁻, so thresholds that produce it may be too high.", "Some of these results are doubtful; see the notes after them."], "ionisation": {"vertical_ionisation_energy": {"eV": {"ωB97M-V": 8.11, "PBE0-D3(BJ)": 7.82, "r²SCAN-D4": 7.79, "B2GP-PLYP-D3(BJ)": 7.88, "CCSD(T)": 7.99}, "agreement": "They agree on its sign, and span 0.32 eV (4% of ωB97M-V's).", "of_which_eV": {"spin–orbit": 0.04}}, "adiabatic_ionisation_energy": {"eV": {"ωB97M-V": 8.08, "PBE0-D3(BJ)": 7.8, "r²SCAN-D4": 7.77, "B2GP-PLYP-D3(BJ)": 7.89, "CCSD(T)": 8.0}, "agreement": "They agree on its sign, and span 0.31 eV (4% of ωB97M-V's).", "of_which_eV": {"zero-point": 0.0, "spin–orbit": 0.04}}, "the_ion's_relaxation_from_the_neutral's_structure_in_ωB97M-V_eV": -0.03, "the_orbital_that_is_emptied_in_ωB97M-V": {"percent_on": {"Ta 6s": 86, "Ta 5d": 9, "beyond the free atoms' filled and partly filled shells": 4}, "rms_radius_Å": 1.8, "without_that_electron_it_is_a": "triplet"}}, "attachment": {"the_ion's_relaxation_from_the_neutral's_structure_in_ωB97M-V_eV": -0.04, "the_extra_electron's_orbital_in_the_relaxed_anion_in_ωB97M-V": {"percent_on": {"Ta 5d": 99}, "rms_radius_Å": 1.4, "without_that_electron_it_is_a": "doublet"}}, "breaking": {"a_threshold_is": "The least energy that an electron has to bring, for two parts at rest in their lowest forms. An ion can appear later than that, since no barrier or rate of breaking is calculated, and attachment happens only at the molecule's resonances, which aren't calculated either. A negative threshold means that the step gives out energy. To break a bond into neutrals or an ion pair, an electron usually has to excite the molecule first, which can take several eV more than the energy given. Only the breaks that are listed were calculated, and another, such as one within a ligand or the loss of H2 or HX, may need less.", "breaks": [{"parts": [{"species": "Ta", "name": "tantalum atom", "spins": {"Ta": "quartet", "Ta⁺": "quintet", "Ta⁻": "quintet"}, "in_ωB97M-V_eV": {"adiabatic ionisation energy": 7.71, "adiabatic electron affinity": -0.22}}, {"species": "O", "name": "oxygen atom", "spins": {"O": "triplet", "O⁺": "quartet", "O⁻": "doublet"}, "in_ωB97M-V_eV": {"adiabatic ionisation energy": 13.79, "adiabatic electron affinity": 1.47}}], "thresholds": [{"bond dissociation energy at 0 K": "TaO → Ta + O", "eV": {"ωB97M-V": 7.68, "PBE0-D3(BJ)": 7.76, "r²SCAN-D4": 8.15, "B2GP-PLYP-D3(BJ)": 8.05, "CCSD(T)": 7.99}, "agreement": "They agree on its sign, and span 0.47 eV (6% of ωB97M-V's).", "of_which_eV": {"zero-point": -0.07, "spin–orbit": -0.18}}, {"dissociative ionisation": "e⁻ + TaO → Ta⁺ + O + 2 e⁻", "eV": {"ωB97M-V": 15.39, "PBE0-D3(BJ)": 15.16, "r²SCAN-D4": 15.4, "B2GP-PLYP-D3(BJ)": 15.67, "CCSD(T)": 15.62}, "agreement": "They agree on its sign, and span 0.51 eV (3% of ωB97M-V's).", "of_which_eV": {"zero-point": -0.07, "spin–orbit": 0.03}, "dissociation_energy_of_TaO⁺_into_these_in_ωB97M-V_eV": 7.32}, {"dissociative ionisation": "e⁻ + TaO → Ta + O⁺ + 2 e⁻", "eV": {"ωB97M-V": 21.47, "PBE0-D3(BJ)": 21.59, "r²SCAN-D4": 21.84, "B2GP-PLYP-D3(BJ)": 21.7, "CCSD(T)": 21.49}, "agreement": "They agree on its sign, and span 0.37 eV (2% of ωB97M-V's).", "of_which_eV": {"zero-point": -0.07, "spin–orbit": -0.18}, "dissociation_energy_of_TaO⁺_into_these_in_ωB97M-V_eV": 13.39}, {"dissociative attachment": "e⁻ + TaO → Ta⁻ + O", "eV": {"ωB97M-V": 7.9, "PBE0-D3(BJ)": 7.62, "r²SCAN-D4": 7.93, "B2GP-PLYP-D3(BJ)": 8.26, "CCSD(T)": 8.01}, "agreement": "They agree on its sign, and span 0.64 eV (8% of ωB97M-V's).", "of_which_eV": {"zero-point": -0.07, "spin–orbit": 0.13}, "dissociation_energy_of_TaO⁻_into_these_in_ωB97M-V_eV": 8.69}, {"dissociative attachment": "e⁻ + TaO → Ta + O⁻", "eV": {"ωB97M-V": 6.21, "PBE0-D3(BJ)": 6.39, "r²SCAN-D4": 6.66, "B2GP-PLYP-D3(BJ)": 6.68, "CCSD(T)": 6.59}, "agreement": "They agree on its sign, and span 0.47 eV (8% of ωB97M-V's).", "of_which_eV": {"zero-point": -0.07, "spin–orbit": -0.18}, "dissociation_energy_of_TaO⁻_into_these_in_ωB97M-V_eV": 7.0}, {"ion pair": "e⁻ + TaO → Ta⁺ + O⁻ + e⁻", "eV": {"ωB97M-V": 13.92, "PBE0-D3(BJ)": 13.79, "r²SCAN-D4": 13.91, "B2GP-PLYP-D3(BJ)": 14.3, "CCSD(T)": 14.23}, "agreement": "They agree on its sign, and span 0.51 eV (4% of ωB97M-V's).", "of_which_eV": {"zero-point": -0.07, "spin–orbit": 0.03}}]}], "notes": ["In ωB97M-V the lowest dissociative ionisation here is e⁻ + TaO → Ta⁺ + O + 2 e⁻, at 15.39 eV. It's the lowest in the other methods too.", "In ωB97M-V the lowest dissociative attachment here is e⁻ + TaO → Ta + O⁻, at 6.21 eV. It's the lowest in the other methods too."]}, "structures": [{"species": "TaO", "spin": "doublet", "⟨S²⟩_in_ωB97M-V": 0.76, "spins_relaxed": ["doublet", "quartet"], "starts_relaxed": {"by the learned potential": 18, "by DFT": 6}, "in_ωB97X-D3(BJ)": {"parts": [{"part": "Ta", "count": 1, "Hirshfeld_charge_e": 0.37, "Hirshfeld_spin": 1.02}, {"part": "O", "count": 1, "distances_Å": {"Ta–O": 1.683}, "Hirshfeld_charge_e": -0.37, "Hirshfeld_spin": -0.03}], "zero_point_energy_eV": 0.067, "harmonic_wavenumbers_cm⁻¹": "1077", "atoms_Å": "Ta 0.000 0.000 0.000; O -1.376 0.324 0.912"}}, {"species": "TaO⁺", "spin": "triplet", "⟨S²⟩_in_ωB97M-V": 2.01, "spins_relaxed": ["singlet", "triplet"], "electronic_energies_of_other_low_spins_over_this_one_eV": {"singlet": {"ωB97M-V": 0.09, "PBE0-D3(BJ)": 0.2, "r²SCAN-D4": 0.17, "B2GP-PLYP-D3(BJ)": 0.16, "note": "This is a mixture of spins (⟨S²⟩ is 0.89 in ωB97M-V), so the pure singlet's gap may differ much. It's probably about twice as large."}}, "starts_relaxed": {"by DFT": 8}, "in_ωB97X-D3(BJ)": {"parts": [{"part": "Ta", "count": 1, "Hirshfeld_charge_e": 1.23, "Hirshfeld_spin": 2.03}, {"part": "O", "count": 1, "distances_Å": {"Ta–O": 1.657}, "Hirshfeld_charge_e": -0.23, "Hirshfeld_spin": -0.03}], "zero_point_energy_eV": 0.07, "harmonic_wavenumbers_cm⁻¹": "1127", "atoms_Å": "Ta 0.000 0.000 0.000; O -1.360 0.364 0.874"}}, {"species": "TaO⁻", "spin": "triplet", "⟨S²⟩_in_ωB97M-V": 2.06, "spins_relaxed": ["singlet", "triplet", "quintet"], "electronic_energies_of_other_low_spins_over_this_one_eV": {"singlet": {"ωB97M-V": 0.33, "PBE0-D3(BJ)": 0.29, "r²SCAN-D4": 0.04, "B2GP-PLYP-D3(BJ)": 0.2, "note": "This is a mixture of spins (⟨S²⟩ is 1.00 in ωB97M-V), so the pure singlet's gap may differ much. It's probably about twice as large."}}, "starts_relaxed": {"by DFT": 9}, "in_ωB97X-D3(BJ)": {"parts": [{"part": "Ta", "count": 1, "Hirshfeld_charge_e": -0.48, "Hirshfeld_spin": 2.03}, {"part": "O", "count": 1, "distances_Å": {"Ta–O": 1.732}, "Hirshfeld_charge_e": -0.52, "Hirshfeld_spin": -0.03}], "zero_point_energy_eV": 0.059, "harmonic_wavenumbers_cm⁻¹": "952", "atoms_Å": "Ta 0.000 0.000 0.000; O -1.376 0.389 0.977"}}], "notes_on_the_results": {"doubts": ["ωB97M-V is 0.38 eV from CCSD(T) for e⁻ + TaO → Ta + O⁻, so the main value is unsure.", "CCSD(T) is unsure, since its triples move it by 0.81 eV for e⁻ + TaO → Ta⁺ + O + 2 e⁻ (and over 0.6 eV for 3 more thresholds).", "The spin–orbit shift, which is only rough for a transition metal's ions, is 0.18 eV for e⁻ + TaO → Ta + O⁻ (and over 0.1 eV for the vertical electron affinity, the anion's vertical detachment energy, the adiabatic electron affinity and 3 more thresholds).", "In the reference determinant of B2GP-PLYP-D3(BJ), TaO⁻ is a mixture of spins (⟨S²⟩ is 2.22, against 2.00 for a pure triplet), which makes B2GP-PLYP-D3(BJ) less sure.", "In the reference determinant of B2GP-PLYP-D3(BJ), TaO⁻ at the neutral's structure is a mixture of spins (⟨S²⟩ is 2.20, against 2.00 for a pure triplet), which makes B2GP-PLYP-D3(BJ) less sure."]}, "run_times": ["search over shapes, conformers and spins, with the learned potential OrbMol-v2 (2 atoms): 10 s on 4 vCPUs (AMD EPYC).", "ωB97X-D3(BJ) relaxations of a neutral species, with its vibrations, and its single points in four functionals and with spin–orbit coupling, and its ions at that structure, its Hartree–Fock orbitals and its dipole in small fields, in PySCF, 3 runs (1 to 2 atoms): 36 to 336 s each on 4 vCPUs (AMD EPYC).", "CCSD(T) in a quadruple-zeta basis, in PySCF, 9 runs (1 to 2 atoms): 5 to 145 s each on 4 vCPUs (AMD EPYC, Intel Xeon).", "ωB97X-D3(BJ) relaxations of a cation, with its vibrations, and its single points in four functionals and with spin–orbit coupling, in PySCF, 3 runs (1 to 2 atoms): 7 to 156 s each on 4 vCPUs (AMD EPYC).", "ωB97X-D3(BJ) relaxations of an anion, with its vibrations, and its single points in four functionals and with spin–orbit coupling, in PySCF, 3 runs (1 to 2 atoms): 10 to 201 s each on 4 vCPUs (AMD EPYC, Intel Xeon)."]}